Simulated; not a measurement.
{"property": "hyperfine couplings of a paramagnetic defect, as ESR and ENDOR would see them", "host": "crystalline InGaZnO₄, with Ga and Zn ordered in rows", "formula": "InGaZnO4", "defect": "a vacancy of O", "symbol": "v_O", "charge": 1, "spin_S": "1/2", "lies_on": "site 4 of O's 4 kinds (3 In and 1 Zn at a mean 2.12 Å in the crystal)", "method": "Every coupling is calculated by DFT, and not measured, in the plane-wave PAW program VASP 6.6.1 (a patched build), with the tensors as in Szász, Hornos, Marsman and Gali (Phys. Rev. B 88, 075202). Each is under its method's name: the screened hybrid HSE06; DD-PBE0, an unscreened hybrid with a share of 1/ε∞ = 0.247 of exact exchange (with ε∞ from r²SCAN in our DFT code); the meta-GGA r²SCAN; or the GGA PBEsol. With less exact exchange a trapped carrier tends to spread further. The cell has 168 sites, on r²SCAN's lattice from our DFT code, with one mean-value k-point, a cutoff of 405 eV and the PAW files Ga_d_GW, In_d, O and Zn_GW. The starting structure and the spin came from an earlier search over sites, shapes and spins, in r²SCAN and HSE06 in our DFT code. HSE06 relaxed it at that spin, aiming at forces under 0.05 eV/Å. Each method was then made self-consistent at that one structure and spin, from HSE06's orbitals. To show the one k-point's error, which is probably smaller in the hybrids, PBEsol was also run on a 2×2×2 Monkhorst–Pack mesh. The contact term includes VASP's perturbative term for the core's polarisation at O, which VASP finds with a GGA's potential in every method. It leaves out the frozen core's polarisation at Ga, In and Zn. The calculation is scalar-relativistic, with no spin–orbit coupling, and so has no g shift and no orbital term. It has no vibrations either. Nuclear spins, moments and abundances are from EasySpin's table, after Stone (IAEA INDC(NDS)-0658 and 0650). For Zn the quadrupole moment is from Stone's later table (INDC(NDS)-0833).", "lab_check": "For nuclei other than transition-metal guests' own, the method passed its check against 73 measured couplings of 45 centres: HSE06's median error in a coupling's size was 7%, with 65 within 30%. DD-PBE0's was 7%, r²SCAN's 10% and PBEsol's 19%. HSE06's median error in 16 measured quadrupole couplings' sizes was 8%, and 58 of 71 centres had the point group of their source's model. Signs weren't checked, and many of the measured values were read from abstracts or from others' tables. Another 8 measured centres have no finished calculation.", "known_error": "In tests in HSE06 on a few centres, the largest coupling of the atom with the most spin changed by up to 7% in a cell twice as large (5 centres, in SiC, AlN, Si₃N₄ and HfO₂), by up to 3% with a higher cutoff and finer grids (9 centres), and by under 1% when relaxed further (10). In the first two of those tests, weaker couplings changed by up to 11% and 6%. All of those were at the Γ point. For five more centres in smaller cells of InGaZnO₄, In₂O₃ and ZnO, three of them at a mean-value point, the higher cutoff and finer grids changed none by over 4%. In narrower gaps the spin reaches further, and the errors are larger: for Se⁺ in Si, in PBEsol, 512 sites on a mesh changed the nearest Si's coupling by about 20%, and a weaker one by over a factor of two. Each PAW file was tested on a few small radicals or free ions, against all-electron X2C in PySCF in the same functional, with the coupling's operator by our own code. Each isotope below has VASP's error in a for the worst test with s-like spin, and for the worst with pure p or d spin, whose a comes from polarisation alone, where there was such a test. Those errors are percentages of the all-electron HSE06 value, and a positive one lies on the side away from zero. With p or d spin, much of r²SCAN's and PBEsol's difference from HSE06 in a is this error in the core's treatment, so b and the atoms' spins compare the functionals more fairly. The field gradients weren't tested in that way. Quadrupole couplings of B, Zn, Ga, Ge and In may be somewhat off. Searching 61 defects again, with three times the random moves, found a lower state at 7 of their 183 stable charges (4%).", "definitions": "Couplings are for H = S·A·I, with the state's whole spin S, and include the sign of the isotope's magnetic moment. The isotropic part a is the contact term. The axial part b is half of the dipolar principal value of largest size, so an axial tensor has a + 2b along its axis and a − b across it. At g = 2, 28.0 MHz splits a line by 1 mT. Vzz is the electric field gradient's principal value of largest size, and η is |Vxx − Vyy|/|Vzz|. In the methods other than HSE06, b and Vzz are from the principal values whose axes lie nearest to HSE06's. An atom's spin is the net spin, in electrons, of all the space that is nearer to it than to any other atom, so a vacancy's is shared among its neighbours. The parts by angular momentum are those within its PAW sphere, which misses much of a diffuse orbital and can take in some of a neighbour's. Places are in Å from the defect's middle. They and the axes are in the Cartesian frame of the primitive cell below. A small v is a vacancy.", "notes": ["In the search this charge was never the lowest, at any Fermi level in the gap, so it would be seen only out of equilibrium, as after light or irradiation."], "structure_in_HSE06": {"in_words": "A 4-fold site of O is empty.", "atoms_as_element_x_y_z_spin": ["Zn -0.03 -0.01 -2.16 0.09", "In 1.68 0.98 1.06 0.15", "In -1.73 0.98 1.03 0.13", "In -0.02 -1.99 1.04 0.13", "O -1.64 -0.95 1.94 0.07", "O 1.61 -0.94 2.09 0.06", "O -0.01 1.87 2.10 0.06", "O 1.65 0.96 -2.15 0.02", "O -0.08 -1.93 -2.24 0.02", "O -1.71 0.90 -2.24 0.02"]}, "spin_on_all_atoms_by_element": {"HSE06": {"Ga": 0.02, "In": 0.42, "O": 0.45, "Zn": 0.11}, "DD-PBE0": {"Ga": 0.02, "In": 0.42, "O": 0.46, "Zn": 0.1}, "r²SCAN": {"Ga": 0.02, "In": 0.39, "O": 0.48, "Zn": 0.1}, "PBEsol": {"Ga": 0.04, "In": 0.34, "O": 0.53, "Zn": 0.1}, "PBEsol on the mesh": {"Ga": 0.04, "In": 0.33, "O": 0.52, "Zn": 0.1}}, "isotopes": {"¹¹⁵In": {"I": "9/2", "γ/2π_MHz/T": 9.386, "Q_barn": 0.77, "natural_abundance_percent": 95.71, "tests_on_radicals": {"with s-like spin": {"all_electron_a_in_HSE06_MHz": 3007, "VASP's_error_percent": {"HSE06": -3, "r²SCAN": 0, "PBEsol": 1}}, "with pure p spin": {"all_electron_a_in_HSE06_MHz": -489, "VASP's_error_percent": {"HSE06": -3, "r²SCAN": 2, "PBEsol": -2}}, "VASP's_error_in_b_in_HSE06_percent": 0}}, "¹⁷O": {"I": "5/2", "γ/2π_MHz/T": -5.774, "Q_barn": -0.0256, "natural_abundance_percent": 0.038, "tests_on_radicals": {"with s-like spin": {"all_electron_a_in_HSE06_MHz": -275, "VASP's_error_percent": {"HSE06": 3, "r²SCAN": 15, "PBEsol": 6}}, "with pure p spin": {"all_electron_a_in_HSE06_MHz": -58.8, "VASP's_error_percent": {"HSE06": 5, "r²SCAN": 69, "PBEsol": 19}}, "VASP's_error_in_b_in_HSE06_percent": 2}}, "⁶⁹Ga": {"I": "3/2", "γ/2π_MHz/T": 10.248, "Q_barn": 0.171, "natural_abundance_percent": 60.108, "tests_on_radicals": {"with s-like spin": {"all_electron_a_in_HSE06_MHz": 1783, "VASP's_error_percent": {"HSE06": -1, "r²SCAN": -3, "PBEsol": 0}}, "with pure p spin": {"all_electron_a_in_HSE06_MHz": -310, "VASP's_error_percent": {"HSE06": 22, "r²SCAN": 31, "PBEsol": 5}}, "VASP's_error_in_b_in_HSE06_percent": -2}}, "⁶⁷Zn": {"I": "5/2", "γ/2π_MHz/T": 2.669, "Q_barn": 0.122, "natural_abundance_percent": 4.1, "tests_on_radicals": {"with s-like spin": {"all_electron_a_in_HSE06_MHz": 577, "VASP's_error_percent": {"HSE06": -2, "r²SCAN": -1, "PBEsol": 0}}, "VASP's_error_in_b_in_HSE06_percent": 3}}}, "about_the_shells": "No symmetry was imposed on the runs. The approximate point group has those of the crystal's operations that keep the nearby atoms within 0.07 Å (0.2 Å in a flexible network, if its bonds match), and the main spins and their couplings within 15%, in HSE06 or on a mesh if one was run. Spins and tensors are averaged over it, since the supercell and its k-point often have less symmetry than the defect. Where they split like nuclei by more than that, the group found is too low. A shell is the nuclei of one element that lie about as far from the defect's middle and whose principal values match within about 5% of the largest, by symmetry or by chance. Its values are their mean, and its place, neighbours and axis are those of one of them. Only the defect's own atoms, those with the most spin and the most strongly coupled are given, and none that lies nearly as close to the defect's image in the next cell. The values are for one frozen structure, whose spin can be gathered on fewer atoms than ESR finds. A real centre that hops or tunnels between like distortions shows their average, and one on another of the host's sites may differ.", "approximate_point_group": "Cs", "shells": [{"nucleus": "¹¹⁵In", "count": 1, "role": "the one with the most spin in HSE06", "place_Å": "1.68 0.98 1.06", "neighbours": "5 O at 2.12 to 2.20 Å", "spin_on_each_atom": {"HSE06": 0.151, "DD-PBE0": 0.15, "r²SCAN": 0.14, "PBEsol": 0.115, "PBEsol on the mesh": 0.109}, "spin_in_its_sphere_in_HSE06": {"s": 0.037, "p": 0.022, "d": 0.008}, "isotropic_a_MHz": {"HSE06": 1045, "DD-PBE0": 1031, "r²SCAN": 1018, "PBEsol": 965, "PBEsol on the mesh": 921}, "axial_b_MHz": {"HSE06": 30.8, "DD-PBE0": 30.9, "r²SCAN": 28.4, "PBEsol": 22.1, "PBEsol on the mesh": 20.9}, "principal_values_in_HSE06_MHz": [1106, 1014, 1013], "axis_of_b_in_HSE06": "0.72 0.41 0.56", "quadrupole_coupling_eQVzz/h_MHz": {"HSE06": 174, "DD-PBE0": 174, "r²SCAN": 165, "PBEsol": 175, "PBEsol on the mesh": 176}, "η_in_HSE06": 0.12}, {"nucleus": "¹¹⁵In", "count": 2, "place_Å": "-0.02 -1.99 1.04", "from_the_nearest_atom_with_the_most_spin_Å": 3.42, "neighbours": "5 O at 2.12 to 2.22 Å", "spin_on_each_atom": {"HSE06": 0.129, "DD-PBE0": 0.129, "r²SCAN": 0.119, "PBEsol": 0.1, "PBEsol on the mesh": 0.095}, "spin_in_its_sphere_in_HSE06": {"s": 0.029, "p": 0.017, "d": 0.007}, "isotropic_a_MHz": {"HSE06": 809, "DD-PBE0": 798, "r²SCAN": 785, "PBEsol": 773, "PBEsol on the mesh": 740}, "axial_b_MHz": {"HSE06": 25.3, "DD-PBE0": 25.4, "r²SCAN": 23.2, "PBEsol": 18.2, "PBEsol on the mesh": 17.1}, "principal_values_in_HSE06_MHz": [860, 785, 783], "axis_of_b_in_HSE06": "0.04 0.83 -0.56", "quadrupole_coupling_eQVzz/h_MHz": {"HSE06": 222, "DD-PBE0": 222, "r²SCAN": 211, "PBEsol": 218, "PBEsol on the mesh": 219}, "η_in_HSE06": 0.73}, {"nucleus": "¹⁷O", "count": 1, "place_Å": "-1.64 -0.95 1.94", "from_the_nearest_atom_with_the_most_spin_Å": 3.94, "neighbours": "1 Zn at 2.03 Å and 3 In at 2.13 to 2.19 Å", "spin_on_each_atom": {"HSE06": 0.068, "DD-PBE0": 0.068, "r²SCAN": 0.066, "PBEsol": 0.061, "PBEsol on the mesh": 0.059}, "spin_in_its_sphere_in_HSE06": {"s": 0.008, "p": 0.047}, "isotropic_a_MHz": {"HSE06": -70.7, "DD-PBE0": -70.7, "r²SCAN": -66.9, "PBEsol": -62.2, "PBEsol on the mesh": -59.3}, "core's_part_of_a_in_HSE06_MHz": 6.8, "axial_b_MHz": {"HSE06": -10.1, "DD-PBE0": -10.1, "r²SCAN": -9.75, "PBEsol": -8.04, "PBEsol on the mesh": -7.83}, "principal_values_in_HSE06_MHz": [-90.8, -61.2, -59.9], "axis_of_b_in_HSE06": "-0.61 -0.35 0.71", "quadrupole_coupling_eQVzz/h_MHz": {"HSE06": 1.53, "DD-PBE0": 1.53, "r²SCAN": 1.54, "PBEsol": 1.57, "PBEsol on the mesh": 1.62}, "η_in_HSE06": 0.15}, {"nucleus": "¹⁷O", "count": 2, "place_Å": "-0.01 1.87 2.10", "from_the_nearest_atom_with_the_most_spin_Å": 2.18, "neighbours": "1 Ga at 1.99 Å and 3 In at 2.18 to 2.23 Å", "spin_on_each_atom": {"HSE06": 0.058, "DD-PBE0": 0.058, "r²SCAN": 0.056, "PBEsol": 0.052, "PBEsol on the mesh": 0.05}, "spin_in_its_sphere_in_HSE06": {"s": 0.007, "p": 0.04}, "isotropic_a_MHz": {"HSE06": -67.0, "DD-PBE0": -66.9, "r²SCAN": -63.7, "PBEsol": -59.3, "PBEsol on the mesh": -57.2}, "core's_part_of_a_in_HSE06_MHz": 5.54, "axial_b_MHz": {"HSE06": -8.55, "DD-PBE0": -8.61, "r²SCAN": -8.21, "PBEsol": -6.81, "PBEsol on the mesh": -6.39}, "principal_values_in_HSE06_MHz": [-84.1, -59.0, -57.9], "axis_of_b_in_HSE06": "-0.05 0.71 0.70", "quadrupole_coupling_eQVzz/h_MHz": {"HSE06": -1.64, "DD-PBE0": -1.63, "r²SCAN": -1.65, "PBEsol": -1.75, "PBEsol on the mesh": -1.81}, "η_in_HSE06": 0.52}, {"nucleus": "⁶⁹Ga", "count": 2, "place_Å": "1.62 -0.96 4.08", "from_the_nearest_atom_with_the_most_spin_Å": 3.59, "neighbours": "5 O at 1.86 to 2.13 Å", "spin_on_each_atom": {"HSE06": 0.005, "DD-PBE0": 0.005, "r²SCAN": 0.005, "PBEsol": 0.006, "PBEsol on the mesh": 0.006}, "spin_in_its_sphere_in_HSE06": {"s": 0.003, "p": 0.001, "d": 0.001}, "isotropic_a_MHz": {"HSE06": 50.3, "DD-PBE0": 49.9, "r²SCAN": 58.3, "PBEsol": 72.7, "PBEsol on the mesh": 73.8}, "axial_b_MHz": {"HSE06": 1.39, "DD-PBE0": 1.4, "r²SCAN": 1.33, "PBEsol": 1.18, "PBEsol on the mesh": 1.12}, "principal_values_in_HSE06_MHz": [53.1, 49.1, 48.8], "axis_of_b_in_HSE06": "-0.12 0.01 0.99", "quadrupole_coupling_eQVzz/h_MHz": {"HSE06": 15.0, "DD-PBE0": 15.0, "r²SCAN": 14.2, "PBEsol": 13.3, "PBEsol on the mesh": 13.4}, "η_in_HSE06": 0.07}, {"nucleus": "¹¹⁵In", "count": 1, "place_Å": "-3.35 -1.94 1.00", "from_the_nearest_atom_with_the_most_spin_Å": 5.81, "neighbours": "6 O at 2.15 to 2.21 Å", "spin_on_each_atom": {"HSE06": 0.002, "DD-PBE0": 0.002, "r²SCAN": 0.002, "PBEsol": 0.003, "PBEsol on the mesh": 0.003}, "spin_in_its_sphere_in_HSE06": {"s": 0.002}, "isotropic_a_MHz": {"HSE06": 46.4, "DD-PBE0": 45.7, "r²SCAN": 52.6, "PBEsol": 80.7, "PBEsol on the mesh": 82.6}, "axial_b_MHz": {"HSE06": 0.41, "DD-PBE0": 0.41, "r²SCAN": 0.38, "PBEsol": 0.4, "PBEsol on the mesh": 0.39}, "principal_values_in_HSE06_MHz": [47.2, 46.3, 45.7], "axis_of_b_in_HSE06": "0.66 0.38 0.64", "quadrupole_coupling_eQVzz/h_MHz": {"HSE06": 152, "DD-PBE0": 152, "r²SCAN": 145, "PBEsol": 148, "PBEsol on the mesh": 148}, "η_in_HSE06": 0.52}, {"nucleus": "¹⁷O", "count": 1, "place_Å": "1.65 0.96 -2.15", "from_the_nearest_atom_with_the_most_spin_Å": 3.21, "neighbours": "2 Ga at 1.90 Å and 1 Zn at 1.94 Å", "spin_on_each_atom": {"HSE06": 0.025, "DD-PBE0": 0.025, "r²SCAN": 0.026, "PBEsol": 0.023, "PBEsol on the mesh": 0.023}, "spin_in_its_sphere_in_HSE06": {"s": 0.003, "p": 0.015}, "isotropic_a_MHz": {"HSE06": -24.7, "DD-PBE0": -24.8, "r²SCAN": -25.9, "PBEsol": -26.1, "PBEsol on the mesh": -25.0}, "core's_part_of_a_in_HSE06_MHz": 2.08, "axial_b_MHz": {"HSE06": -3.16, "DD-PBE0": -3.21, "r²SCAN": -3.5, "PBEsol": -2.62, "PBEsol on the mesh": -2.61}, "principal_values_in_HSE06_MHz": [-31.0, -21.6, -21.5], "axis_of_b_in_HSE06": "-0.55 -0.32 0.77", "quadrupole_coupling_eQVzz/h_MHz": {"HSE06": 5.6, "DD-PBE0": 5.61, "r²SCAN": 5.51, "PBEsol": 5.44, "PBEsol on the mesh": 5.42}, "η_in_HSE06": 0.17}, {"nucleus": "⁶⁷Zn", "count": 1, "place_Å": "-0.03 -0.01 -2.16", "from_the_nearest_atom_with_the_most_spin_Å": 3.78, "neighbours": "4 O at 1.92 to 2.15 Å", "spin_on_each_atom": {"HSE06": 0.093, "DD-PBE0": 0.093, "r²SCAN": 0.085, "PBEsol": 0.072, "PBEsol on the mesh": 0.068}, "spin_in_its_sphere_in_HSE06": {"s": 0.003, "p": 0.005, "d": 0.007}, "isotropic_a_MHz": {"HSE06": 12.6, "DD-PBE0": 12.4, "r²SCAN": 12.3, "PBEsol": 17.5, "PBEsol on the mesh": 16.8}, "axial_b_MHz": {"HSE06": 2.19, "DD-PBE0": 2.21, "r²SCAN": 2.28, "PBEsol": 1.81, "PBEsol on the mesh": 1.7}, "principal_values_in_HSE06_MHz": [17.0, 10.6, 10.3], "axis_of_b_in_HSE06": "0.03 0.02 1.00", "quadrupole_coupling_eQVzz/h_MHz": {"HSE06": 26.1, "DD-PBE0": 26.2, "r²SCAN": 25.7, "PBEsol": 25.5, "PBEsol on the mesh": 25.8}, "η_in_HSE06": 0.0}], "agreement_between_methods": {"about": "Each is against HSE06. The overlap is 1 − Σ|s − s′|/Σ(|s| + |s′|) over all atoms, and is 1 where their spins are the same. The counts and the mean are over the shells above that have a principal value of 5 MHz or more in HSE06, and the mean is of the changes' sizes, in the principal value whose axis lies nearest to that of HSE06's largest. DD-PBE0 has nearly HSE06's share of exact exchange in this host, so their agreement is little test.", "DD-PBE0": {"overlap_of_the_atoms'_spins": 1.0, "shells_with_the_same_sign_of_a": "8 of 8", "same_strongest_shell": true, "mean_change_in_the_largest_principal_value_percent": 1}, "r²SCAN": {"overlap_of_the_atoms'_spins": 0.96, "shells_with_the_same_sign_of_a": "8 of 8", "same_strongest_shell": true, "mean_change_in_the_largest_principal_value_percent": 6}, "PBEsol": {"overlap_of_the_atoms'_spins": 0.86, "shells_with_the_same_sign_of_a": "8 of 8", "same_strongest_shell": true, "mean_change_in_the_largest_principal_value_percent": 23}}, "host_crystal": {"space_group": "P2/m", "primitive_cell_Å": ["6.6346 0.0248 0.0275", "-1.6479 2.8543 0.0000", "1.6985 0.9806 8.6074"], "supercell_matrix": [[-2, -3, 1], [0, 3, -1], [-1, -3, -1]], "nearest_image_Å": 13.2}, "run_times": ["a rough start in PBEsol or PBEsol+U, an HSE06 relaxation, and the couplings in HSE06 and then in the three other methods, and in PBEsol on a mesh, in VASP (167 atoms): 14,207 s on 32 vCPUs (AMD EPYC)."]}